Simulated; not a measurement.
{"formula": "Rb2Tl2PdO6", "space_group": "C2/m", "property": "band gap", "method": {"name": "HSE06, without phonons or spin–orbit coupling, but for the values that name the coupling", "program": "dft", "known_error": "We have no test on such crystals, and in our tests on nine compounds of Pd, Pt or Ir without moments, none an oxide, fluoride or chloride, HSE06 missed the measured gap by 0.3 eV on average, either way."}, "notes": ["If this gap lies between the filled and the empty d levels of Pd, excitations within that shell can absorb light far below it.", "The change that spin–orbit coupling makes to the gap is from HSE06 made self-consistent with it.", "Coordinates of k are in the reciprocal axes of the conventional cell."], "structure": {"cell": {"a": 5.802, "b": 9.887, "c": 6.755, "beta": 106.86}, "sites": [["Rb", "4g", 0, 0.1696, 0], ["Tl", "4h", 0, 0.3348, 0.5], ["Pd", "2c", 0, 0, 0.5], ["O", "4i", 0.2365, 0, 0.3324], ["O", "8j", 0.2047, 0.149, 0.669]], "relaxed_in": "r²SCAN", "starting_structure": "a guess, made by putting other elements into another crystal's structure, and relaxing or resizing it with learned potentials"}, "values": {"band_gap_eV": 2.88, "gap_type": "indirect", "valence_top_at": "zone-boundary point k = (0, 1, 0.5)", "conduction_bottom_at": "Γ", "least_direct_gap_eV": 2.93, "least_direct_gap_at": "Γ", "band_gap_with_spin_orbit_eV": 2.88, "least_direct_gap_with_spin_orbit_eV": 2.93}, "ground_state": {"method": "r²SCAN", "program": "dft", "energy_above_hull_meV_per_atom": 0, "band_gap_eV": 1.88, "band_gap_with_spin_orbit_eV": 1.89, "magnetic_order": "none"}, "run_times": {"this_property": ["HSE06 single point with band energies, 2 runs (11 atoms): 9 s (3×3×3 k-mesh, bands at 1 k-point) and 20 s (48 k-points, bands at 5 k-points) on 16 vCPUs (Intel Xeon).", "HSE06+SOC single point with band energies (11 atoms, 3×3×3 k-mesh, bands at 1 k-point): 52 s on 16 vCPUs (Intel Xeon).", "Together these used 22 vCPU-minutes."]}}